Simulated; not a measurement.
{"title": "Dissociative adsorption, on Ru(0001), with a quarter layer of O in hcp hollows (2×2): RuCp₂ dissociates at a C–H bond of a ring", "sort": "dissociative adsorption", "process": "Steps of this sort occur in chemical vapour and atomic layer deposition. These molecules and this surface are one of many combinations that were calculated for comparison, and need not be a working process.", "equation": "RuCp₂ → C₁₀H₉Ru* + H*", "notation": "A star marks what is bound to the surface. Cp is cyclopentadienyl.", "surface": "Ru(0001), with a quarter layer of O in hcp hollows (2×2)", "molecules": ["RuCp₂, bis(cyclopentadienyl)ruthenium"], "series": [{"series": "on several surfaces: RuCp₂ dissociates at a C–H bond of a ring", "what_changes": "the surface", "here": "Ru(0001), with a quarter layer of O in hcp hollows (2×2)"}], "method": {"slab": "The slab was cut from the bulk crystal, with 4 atomic layers. The lowest 2 are held at the bulk's places. The cell has r²SCAN+rVV10's own lattice constants. For this record DFT relaxed all but the 32 held atoms of the slab's 68 (Ru₆₄O₄), in a periodic cell of 10.79 by 10.79 Å at 120° (1.01 nm²) that is 27.5 Å high.", "dft": "Plane-wave PAW DFT in our DFT code, with a cutoff of 540 eV (around which the plane waves fade out), a 3×3 mesh of k-points shifted from Γ by 0.5 and 0.5 of a step, Gaussian smearing of 0.2 eV and a dipole correction. Each gas is one molecule in a box, at the same cutoff. Structures were converged on r²SCAN+rVV10's own forces, to 0.03 eV/Å unless a doubt says otherwise, by our optimiser, in which a learned potential only chooses the next point. Each energy is then a single point with a search for lower electronic states, magnetic ones included. The values in rev-vdW-DF2 and RPBE are such single points on r²SCAN+rVV10's structures, and not those methods' own minima or saddles. RPBE has no dispersion term, so can put a state that dispersion binds, as it does a large adsorbed molecule, far too high.", "search": "Paths were searched with the potential PET-MAD (PET-MAD-S 1.6, learned from r²SCAN without spin), with D3(BJ) added. From 8 choices of reacting atoms it relaxed 224 poses with the bonds half made, tried to climb from 32 of them to saddles, and drove the bonds from 20 other starts, and found 47 paths, repeats included. The choices were of these sorts: with the molecule's H brought to an O atom bonded to three Ru, and its C to a Ru atom bonded to nine Ru; with the molecule's H brought to an O atom bonded to three Ru, and its C to a Ru atom bonded to one O and nine Ru; over one Ru atom; with the molecule's H brought to a Ru atom bonded to one O and nine Ru, and its C to a Ru atom bonded to nine Ru; with the molecule's H brought to a Ru atom bonded to nine Ru, and its C to a Ru atom bonded to one O and nine Ru; with the molecule's H brought to a Ru atom bonded to one O and nine Ru, and its C to a Ru atom bonded to one O and nine Ru. A second learned potential made 180 further searches for saddles and relaxed 200 poses of the adsorbed gas. The path that is given began as the second potential's proposal. 10 of the lowest paths were then tried in DFT. The record gives one that runs downhill from the gas if there is one, and otherwise the lowest, preferring those without side reactions. Each saddle has a negative curvature in DFT, and was followed down on both sides. A lower path, or another reaction altogether, may exist. Any barrier between the gas and the path's start wasn't searched for in DFT.", "zero_point_terms": "They are harmonic, from the vibrations of 12 atoms at and around the reacting bonds, with all the others held. Each is for r²SCAN+rVV10's own states, and needn't suit a method whose value is between others. None is given for a value whose free molecule isn't wholly among those atoms.", "warnings": "The optimiser's points go through the program's interface for dynamics, which can warn of a trajectory's energy whenever the search jumps to an unrelated structure. A real change of electronic state at a given structure shows against its single point, and is then listed as a doubt."}, "known_errors": ["This sort of step missed our check against measurements. Against 10 barriers from the gas to the dissociation of H₂, CH₄ and NH₃ on elemental metals, derived from experiments, r²SCAN+rVV10 was off by 0.34 eV on average (55% of their mean size), and too low in 9. Of 24 differences over 0.3 eV between those cases, r²SCAN+rVV10 had the right sign in 24, and was off by 0.26 eV (35%) on average. Most of the references are for a rigid face, where ours relaxes. That of H₂ on Ru is on the way in from the gas, where ours is a later saddle. No precursor was checked.", "In 97 random steps of this kind, searched with one potential, a second search with twice the tries found a path more than 0.1 eV lower, or one with no barrier, in 16, where barriers averaged 0.9 eV. Three slower ones hadn't ended, and neither search can find a mechanism that wasn't among its routes.", "On our structures, mostly of non-metals, VASP's single points repeated 133 of r²SCAN+rVV10's barriers to 0.008 eV on average (1% of their mean size), and 159 reaction energies to 0.012 eV (1%). A finer k-mesh moved such values by under 0.01 eV on average (under 1%), and by 0.17 eV at most.", "Energies are electronic ones, extrapolated to no smearing, with no zero-point, thermal or entropy terms and no spin–orbit coupling. They hold for this slab and coverage, and the slab's size wasn't varied for this case."], "reacting_bonds": {"site_and_mechanism": "with the molecule's H brought to an O atom bonded to three Ru, and its C to a Ru atom bonded to one O and nine Ru (as the search began, since a pair that it drew together doesn't meet on the path)", "bonds_to_break": ["H75–C70"], "pairs_that_the_search_drew_together": ["H75–O66", "C70–Ru53"]}, "outcome": "One saddle was found on the path.", "values": [{"quantity": "barrier", "definition": "The energy of the saddle less that of the path's start.", "eV": {"r²SCAN+rVV10": 0.33, "rev-vdW-DF2": 0.34, "RPBE": 0.61}, "agreement": "The slab's 2 methods with dispersion span 0.01 eV, or 3% of r²SCAN+rVV10's value.", "zero_point_term_to_add_eV": {"r²SCAN+rVV10": -0.16}}, {"quantity": "saddle's energy from the gas", "definition": "The energy of the saddle less that of the reactants apart. It's negative where the saddle lies below the gas's level.", "eV": {"r²SCAN+rVV10": -0.76, "rev-vdW-DF2": -0.51, "RPBE": 1.13}, "agreement": "The slab's 2 methods with dispersion agree on the sign, and span 0.25 eV, or 33% of r²SCAN+rVV10's value. RPBE, without dispersion, has the opposite sign to r²SCAN+rVV10."}, {"quantity": "reverse barrier", "definition": "The energy of the saddle less that of the path's end.", "eV": {"r²SCAN+rVV10": 0.14, "rev-vdW-DF2": 0.12, "RPBE": 0.11}, "agreement": "The slab's 2 methods with dispersion span 0.02 eV, or 14% of r²SCAN+rVV10's value.", "zero_point_term_to_add_eV": {"r²SCAN+rVV10": -0.05}}, {"quantity": "largest rise", "definition": "Each method's own largest rise from one state to a later one, between the reactants and the products, among the states that it calculated. In r²SCAN+rVV10 it's from the path's start to the saddle.", "eV": {"r²SCAN+rVV10": 0.33, "rev-vdW-DF2": 0.34, "RPBE": 1.13}, "agreement": "The slab's 2 methods with dispersion span 0.01 eV, or 3% of r²SCAN+rVV10's value.", "zero_point_term_to_add_eV": {"r²SCAN+rVV10": -0.16}}, {"quantity": "adsorption energy", "definition": "The energy of the path's start less that of the reactants apart. It's negative where the gas binds, before it reacts. Only places near the reacting sites were searched.", "eV": {"r²SCAN+rVV10": -1.09, "rev-vdW-DF2": -0.85, "RPBE": 0.52}, "agreement": "The slab's 2 methods with dispersion agree on the sign, and span 0.24 eV, or 22% of r²SCAN+rVV10's value. RPBE, without dispersion, has the opposite sign to r²SCAN+rVV10."}, {"quantity": "reaction energy", "definition": "The energy of the path's end less that of the reactants apart. It's negative where the step releases energy. The product is the minimum in which this path ends, and may not be the lowest.", "eV": {"r²SCAN+rVV10": -0.9, "rev-vdW-DF2": -0.63, "RPBE": 1.02}, "agreement": "The slab's 2 methods with dispersion agree on the sign, and span 0.27 eV, or 30% of r²SCAN+rVV10's value. RPBE, without dispersion, has the opposite sign to r²SCAN+rVV10."}, {"quantity": "reaction energy to the lowest product found", "definition": "The same equation's energy, to the lowest product of a separate search over sites and conformers, which a learned potential proposed and DFT relaxed. No path to that product was calculated. This case's series take this value. Its route or site, before it relaxed: over one Ru atom. In it C70 is bonded to C74, C71, Ru52, Ru69 and Ru49; H75 is bonded to Ru56, Ru52 and Ru53.", "eV": {"r²SCAN+rVV10": -1.28, "rev-vdW-DF2": -0.95, "RPBE": 0.84}, "agreement": "The slab's 2 methods with dispersion agree on the sign, and span 0.33 eV, or 26% of r²SCAN+rVV10's value. RPBE, without dispersion, has the opposite sign to r²SCAN+rVV10."}], "rate_constants": {"about": "log₁₀ of rates in s⁻¹ over one saddle at one site, by harmonic transition-state theory. Each takes its method's energies, and r²SCAN+rVV10's quantum vibrations of the atoms that the zero-point terms cover, with those under 50 cm⁻¹ raised to that. The spread is that of the methods with dispersion. It isn't the whole error, since tunnelling, other paths, anharmonic motion and the other atoms' entropy are left out. None is given where a barrier is too low for the theory, or from a molecule that the method binds by under 3kT. They haven't been checked against measurements, and aren't rates of growth or etching.", "tables": [{"of": "From the path's start over the saddle. The molecule can desorb instead, so this doesn't rank gases by how readily they react.", "rates": [{"celsius": 100, "log10_per_second": {"r²SCAN+rVV10": 10.6, "rev-vdW-DF2": 10.4, "RPBE": null}, "spread_in_decades": 0.2}, {"celsius": 200, "log10_per_second": {"r²SCAN+rVV10": 11.2, "rev-vdW-DF2": 11.1, "RPBE": null}, "spread_in_decades": 0.1}, {"celsius": 300, "log10_per_second": {"r²SCAN+rVV10": 11.6, "rev-vdW-DF2": 11.5, "RPBE": null}, "spread_in_decades": 0.1}, {"celsius": 400, "log10_per_second": {"r²SCAN+rVV10": 11.9, "rev-vdW-DF2": 11.8, "RPBE": null}, "spread_in_decades": 0.1}]}, {"of": "Backwards from the path's end over the saddle.", "rates": [{"celsius": 100, "log10_per_second": {"r²SCAN+rVV10": 11.7, "rev-vdW-DF2": 11.9, "RPBE": null}, "spread_in_decades": 0.2}, {"celsius": 200, "log10_per_second": {"r²SCAN+rVV10": 12.0, "rev-vdW-DF2": null, "RPBE": null}}]}]}, "states": {"about": "All of these are r²SCAN+rVV10's, unless a key names another method. An atom's number is its place in the cell, and a bonded neighbour is any atom within about 1.3 times the sum of the covalent radii, which at a saddle can be a mere contact. Energies count from the surface before the step, with any arriving gas far away. An imaginary wavenumber is from DFT's curvature along a direction that the optimiser's model gave, so its size is a lower limit. Stiff vibrations are the harmonic ones above 1300 cm⁻¹, of the atoms around the reacting bonds alone. Where a molecule has no bound empty level, its LUMO is a state of its box. A d band's centre is taken from 10 eV below the Fermi level to 5 eV above. The dipole is the whole cell's, and is positive where its positive end is on top.", "in_order": [{"state": "the surface before the step", "is": "a minimum", "bonded_neighbours_Å": {"Ru53": "O67 2.00, 9 Ru at 2.54 to 2.86", "O66": "Ru51 2.00, Ru63 2.00, Ru52 2.00"}, "bader_charges_e": {"Ru53": 0.24, "O66": -0.93}, "work_function_eV": 5.29, "d_band_centres_from_the_fermi_level_eV": {"Ru53": -1.88}, "dipole_e_Å": -0.09}, {"state": "the arriving gas", "is": "a molecule of RuC₁₀H₁₀", "lengths_Å": {"H75–C70": 1.08}, "stiff_vibrations_per_cm": [1384, 1389, 3216, 3227, 3237], "bonded_neighbours_Å": {"C70": "H75 1.08, C71 1.43, C74 1.43, Ru69 2.18", "H75": "C70 1.08"}, "bader_charges_e": {"C70": -0.11, "H75": 0.04}, "homo_lumo_gap_eV": {"r²SCAN+rVV10": 4.29}}, {"state": "the path's start", "is": "a minimum", "energy_eV": -1.09, "lengths_Å": {"H75–C70": 1.14, "H75–O66": 2.85, "C70–Ru53": 3.48}, "stiff_vibrations_per_cm": [1355, 2432, 3219, 3222], "bonded_neighbours_Å": {"Ru53": "O67 2.00, 9 Ru at 2.53 to 2.87", "O66": "Ru63 2.00, Ru51 2.00, Ru52 2.01", "C70": "H75 1.14, C74 1.45, C71 1.45, Ru69 2.17, Ru56 2.35", "H75": "C70 1.14, Ru56 1.93"}, "bader_charges_e": {"Ru53": 0.26, "O66": -0.94, "C70": -0.26, "H75": 0.06, "sum over the atoms from the gas": 0.1}, "work_function_eV": 4.1, "dipole_e_Å": 0.58, "other_bonds_since_the_reactants": "Ru56–C70 and Ru56–H75 formed"}, {"state": "the saddle", "is": "a saddle", "energy_eV": -0.76, "lengths_Å": {"H75–C70": 1.65, "H75–O66": 2.76, "C70–Ru53": 3.27}, "imaginary_wavenumber_per_cm": 788, "stiff_vibrations_per_cm": [1356, 3201, 3205], "bonded_neighbours_Å": {"Ru53": "O67 2.00, 9 Ru at 2.53 to 2.87", "O66": "Ru63 1.98, Ru51 2.01, Ru52 2.01", "C70": "C71 1.45, C74 1.45, Ru56 2.11, Ru69 2.25", "H75": "Ru56 1.74"}, "bader_charges_e": {"Ru53": 0.26, "O66": -0.94, "C70": -0.28, "H75": -0.04, "sum over the atoms from the gas": -0.12}, "work_function_eV": 4.2, "dipole_e_Å": 0.52, "other_bonds_since_the_reactants": "Ru56–C70 and Ru56–H75 formed"}, {"state": "the path's end", "is": "a minimum", "energy_eV": -0.9, "lengths_Å": {"H75–C70": 2.28, "H75–O66": 2.75, "C70–Ru53": 3.07}, "stiff_vibrations_per_cm": [1350, 3178, 3180], "bonded_neighbours_Å": {"Ru53": "O67 2.01, 9 Ru at 2.53 to 2.87", "O66": "Ru63 1.98, Ru52 2.01, Ru51 2.01", "C70": "C71 1.45, C74 1.45, Ru56 2.08, Ru69 2.24", "H75": "Ru56 1.82, Ru51 1.85, Ru55 1.86"}, "bader_charges_e": {"Ru53": 0.28, "O66": -0.93, "C70": -0.28, "H75": -0.18, "sum over the atoms from the gas": -0.31}, "work_function_eV": 4.32, "dipole_e_Å": 0.46, "other_bonds_since_the_reactants": "Ru51–H75, Ru55–H75, Ru56–C70 and Ru56–H75 formed"}]}, "structures": {"about": "Positions in Å of the reacting groups and the atoms that hold them, with the vacuum along +z. The slab is periodic in its plane, so two bonded atoms may be printed a cell apart. The minima and saddles are r²SCAN+rVV10's.", "the path's start": "Ru51 -1.28 5.39 12.36; Ru52 -2.71 7.87 12.36; Ru53 -1.44 10.09 12.37; Ru55 1.28 5.39 12.36; Ru56 0.00 7.80 12.33; Ru63 -4.13 5.41 12.37; O66 -2.70 6.22 13.51; Ru69 0.00 6.80 16.54; C70 0.00 7.91 14.67; C71 1.16 8.27 15.46; C72 0.71 8.88 16.65; C73 -0.71 8.88 16.65; C74 -1.16 8.27 15.46; H75 0.00 6.95 14.06; H76 2.19 8.10 15.17; H77 1.35 9.28 17.43; H78 -1.35 9.28 17.43; H79 -2.19 8.09 15.17; C80 -0.71 4.74 16.41; C81 -1.16 5.30 17.64; C82 -0.01 5.66 18.41; C83 1.16 5.31 17.65; C84 0.73 4.75 16.42; H85 -1.33 4.39 15.60; H86 -2.18 5.45 17.93; H87 -0.01 6.12 19.39; H88 2.18 5.46 17.96; H89 1.36 4.40 15.62", "the saddle": "Ru51 -1.29 5.39 12.39; Ru52 -2.72 7.87 12.35; Ru53 -1.44 10.09 12.37; Ru55 1.28 5.39 12.39; Ru56 0.00 7.81 12.37; Ru63 -4.14 5.40 12.36; O66 -2.74 6.22 13.50; Ru69 0.00 6.58 16.19; C70 0.00 8.03 14.47; C71 1.15 8.21 15.32; C72 0.71 8.59 16.62; C73 -0.72 8.59 16.62; C74 -1.16 8.21 15.32; H75 -0.01 6.61 13.63; H76 2.18 8.11 15.02; H77 1.35 8.82 17.46; H78 -1.36 8.82 17.46; H79 -2.19 8.10 15.03; C80 -0.71 4.51 15.96; C81 -1.16 5.03 17.20; C82 -0.01 5.36 17.98; C83 1.16 5.03 17.21; C84 0.72 4.51 15.96; H85 -1.34 4.16 15.14; H86 -2.19 5.15 17.50; H87 -0.01 5.78 18.97; H88 2.18 5.17 17.52; H89 1.36 4.18 15.16", "the path's end": "Ru51 -1.31 5.39 12.39; Ru52 -2.72 7.87 12.36; Ru53 -1.44 10.09 12.38; Ru55 1.30 5.39 12.39; Ru56 0.00 7.83 12.39; Ru63 -4.13 5.41 12.36; O66 -2.75 6.23 13.51; Ru69 0.01 6.92 16.18; C70 0.00 8.30 14.42; C71 1.15 8.53 15.26; C72 0.71 8.95 16.56; C73 -0.71 8.94 16.56; C74 -1.15 8.53 15.26; H75 -0.01 6.28 13.35; H76 2.19 8.42 14.97; H77 1.35 9.21 17.39; H78 -1.35 9.20 17.39; H79 -2.18 8.41 14.98; C80 -0.70 4.84 16.03; C81 -1.15 5.41 17.26; C82 0.01 5.77 18.02; C83 1.17 5.41 17.25; C84 0.72 4.85 16.02; H85 -1.34 4.48 15.23; H86 -2.17 5.55 17.56; H87 0.01 6.22 18.99; H88 2.20 5.56 17.55; H89 1.36 4.49 15.23"}, "run_times": ["search for the step's paths with the learned potential PET-MAD and D3(BJ) (89 atoms): 1,493 s on 16 vCPUs (Intel Xeon).", "first guesses at the step's saddles with the learned potential PET-MAD and D3(BJ) (89 atoms): 215 s on 16 vCPUs (Intel Xeon).", "searches for saddles and their ends with a learned potential, and not DFT, 3 runs (89 atoms): 35 to 148 s each on one shared H100.", "turning groups about their bonds, with no energies: 3 s on 4 vCPUs (AMD EPYC).", "relaxations with a learned potential, and not DFT, 2 runs (89 atoms): 37 to 54 s each on one shared H100.", "checks of the proposed structures with the learned potential PET-MAD and D3(BJ), 2 runs (89 atoms): 14 to 60 s each on 8 vCPUs (AMD EPYC, Intel Xeon).", "r²SCAN+rVV10 relaxation in our DFT code, with the learned potential PET-MAD choosing the steps, 9 runs (68 to 89 atoms): 107 to 766 s each on 16 vCPUs (AMD EPYC).", "r²SCAN+rVV10 single point in our DFT code, with a search for lower electronic states, 12 runs (68 to 89 atoms): 1,123 to 1,725 s each on 16 vCPUs (AMD EPYC).", "r²SCAN+rVV10 relaxation of a molecule in our DFT code, with the learned potential PET-MAD choosing the steps (21 atoms): 26 s on 8 vCPUs (AMD EPYC).", "r²SCAN+rVV10 single point of a molecule in our DFT code, with a search for lower electronic states (21 atoms): 69 s on 8 vCPUs (AMD EPYC).", "r²SCAN+rVV10 search for saddles and their ends in our DFT code, with the learned potential PET-MAD choosing the steps (89 atoms): 8,950 s on 16 vCPUs (Intel Xeon).", "search for the lowest product with the learned potential PET-MAD and D3(BJ) (89 atoms): 381 s on 16 vCPUs (AMD EPYC).", "rev-vdW-DF2 single point in our DFT code, with a search for lower electronic states, 2 runs (68 to 89 atoms): 305 to 326 s each on 16 vCPUs (AMD EPYC).", "RPBE single point in our DFT code, with a search for lower electronic states, 2 runs (68 to 89 atoms): 288 to 433 s each on 16 vCPUs (AMD EPYC).", "rev-vdW-DF2 single point of a molecule in our DFT code, with a search for lower electronic states (21 atoms): 86 s on 8 vCPUs (Intel Xeon).", "RPBE single point of a molecule in our DFT code, with a search for lower electronic states (21 atoms): 21 s on 8 vCPUs (AMD EPYC).", "rev-vdW-DF2 single points on 3 structures in our DFT code, with a search for lower electronic states (89 atoms): 1,255 s on 16 vCPUs (AMD EPYC).", "RPBE single points on 3 structures in our DFT code, with a search for lower electronic states (89 atoms): 1,567 s on 16 vCPUs (AMD EPYC).", "r²SCAN+rVV10 force constants by finite differences in our DFT code, 4 runs (68 to 89 atoms): 1,182 to 4,626 s each on 16 vCPUs (AMD EPYC).", "r²SCAN+rVV10 force constants by finite differences in our DFT code (21 atoms): 337 s on 8 vCPUs (AMD EPYC)."]}